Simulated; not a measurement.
{"step": "SiHCl* → SiCl* + H*", "face": "Ru(0001)", "about": "Part of a network of reactions for the thermal atomic layer deposition of Ru on itself. The slab was cut from the crystal at rev-vdW-DF2's lattice (a = 2.711, c = 4.276 Å), and is 6.4 Å thick, with its lowest 50% of atoms held. In rev-vdW-DF2's tests of this slab with Cl, CO and an adatom, a finer k-mesh than the energies' moved an energy of adsorption by up to 0.01 eV (0.5%), a wider cell (where the site was the same) by 0.01 eV (0.6%), and more held layers by 0.07 eV (3.3%), where the percentages are of those energies' mean size.", "method": "Plane-wave PAW DFT in our DFT code. rev-vdW-DF2 made the structures and vibrations, from starts that learned potentials proposed, and r²SCAN+rVV10, optB88-vdW and RPBE are single points on those structures. optB88-vdW is close kin to rev-vdW-DF2, so their agreement shows little, and RPBE has no dispersion, so it binds large fragments too weakly. A star marks what is adsorbed. Each fragment is alone in its cell on a clean face, where a film that grows is crowded and rough. Energies are electronic, with no zero-point energy unless they say so. The slab is Ru64, with its lowest 32 atoms held, in a cell of 1.02 nm² by 22.5 Å, with a dipole correction. Its k-mesh is 2×2 shifted for structures and 3×3 shifted for energies, which are extrapolated from a Gaussian smearing of 0.2 eV. Each energy had a search for lower electronic states. rev-vdW-DF2's also tested for a magnet, and the other methods have spin only where it found one. Wavenumbers are with the slab held still, so by the reduced mass the stretch of a bond to one of its atoms is too low, by up to about half where that atom is much the lighter. Reactants and products are each at their lowest found, and apart, from runs that aren't among those timed here. Atoms count as bonded within 1.22 times the sum of their covalent radii plus 0.1 Å, and hollows of different stacking aren't told apart.", "search": "The learned potential PET-MAD began 18 scans and 40 guesses with the bonds half made, and refined the lowest, which it also tried at 24 other places. Another learned potential climbed from 32 copies of the lowest tops. DFT tried 2 of the lowest paths, and a lower one may exist. Moves between sites and conformers are taken to be faster than the step. One calculator jumped between all these structures, which is the likely cause of any warning on its trajectory's energy.", "known_errors": ["Against 15 barriers of small molecules on Ru, Rh, Ir and NiAl, derived from measurements (three are those of functionals that match molecular beams, one of them RPBE), the mean absolute error was 0.41 eV (46% of the mean size) in rev-vdW-DF2, 0.50 (55%) in r²SCAN+rVV10, 0.35 (39%) in optB88-vdW and 0.16 (18%) in RPBE. On average rev-vdW-DF2 put the 7 from the gas 0.56 eV (77%) too low, the 5 splittings on the surface 0.29 eV (31%) too low and the 3 recombinations 0.28 eV (22%) too high. In rev-vdW-DF2, 29 differences between them of over 0.2 eV (0.87 on average) were 58% off, and 86% had the right sign. So rev-vdW-DF2 missed our pass mark (0.2 eV and 25%, with differences under 50% off and 85% right in sign). RPBE met it. Trends between faces are barely tested. No measured case had a halogen, a precursor or a large ligand, or was on Mo or a silicide.", "A random 162 steps were searched again on PET-MAD alone, about three times as hard and from another seed. In rev-vdW-DF2 its top was over 0.1 eV lower (about 14% of a typical barrier) in 24, and that much higher in 11. Only 10 of the lower ones were converged saddles that lead to the products, and those were at most 0.5 eV lower.", "As a test of the program alone, VASP made r²SCAN+rVV10 single points on the same structures for 1099 steps of smaller fragments without spin. Its barriers differed from our DFT code's by a mean 0.004 eV (0.6% of their mean size), and by at most 0.03."], "outcome": "The top is a saddle that was converged on DFT's forces, with a negative curvature along its mode. DFT relaxations from its two sides gave the structures before and after it. Those could stop at 0.05 eV/Å, so either may be a shelf and no true minimum.", "top_above_the_reactants_eV": {"rev-vdW-DF2": 0.01, "r²SCAN+rVV10": 0.01, "optB88-vdW": 0.01, "RPBE": 0.02, "range": "0.01 eV, of values near zero (0.00 eV without RPBE)"}, "reaction_energy_eV": {"rev-vdW-DF2": -0.35, "r²SCAN+rVV10": -0.35, "optB88-vdW": -0.34, "RPBE": -0.31, "range": "0.04 eV, 12% of their mean size (0.01 eV without RPBE)", "signs": "agree"}, "rates": {"about": "By transition-state theory, at kT/h over the highest in free energy of the top and the two sides, with no tunnelling, diffusion or count of equivalent paths. Where two fragments meet, a constant is per site, and is to be multiplied by both coverages. The adsorbate's atoms vibrate harmonically on a rigid slab, with imaginary modes and those under 50 cm⁻¹ raised to that, which understates the entropy of what is loosely bound.", "°C": [200, 300, 400], "forward": "In every method its free energy only falls, so it's at the theory's ceiling of kT/h, about 1e13 per s.", "backward": {"rev-vdW-DF2_zero_point_change_to_the_top_eV": -0.03, "rev-vdW-DF2_prefactor_over_the_top_at_300_°C_per_s": "1.3e+13", "log10_rate_constant_per_s": {"rev-vdW-DF2": [9.4, 10.1, 10.7], "r²SCAN+rVV10": [9.3, 10.1, 10.6], "optB88-vdW": [9.5, 10.2, 10.8], "RPBE": [9.7, 10.4, 10.9], "range": [0.4, 0.3, 0.3], "range_without_RPBE": [0.2, 0.1, 0.2]}}}, "in_rev-vdW-DF2": {"apart": {"SiHCl*": "Si to 3 Ru; H to 1 Ru", "H*": "H to 3 Ru", "SiCl*": "Si to 3 Ru"}, "along_the_path": {"before": {"eV_against_the_top_on_the_structures_mesh": -0.01, "parting_Si1–H2_Å": 1.9, "bonded": "Si to 3 Ru; H to 1 Ru"}, "top": {"eV_against_the_top_on_the_structures_mesh": 0.0, "parting_Si1–H2_Å": 2.19, "bonded": "Si to 3 Ru; H to 1 Ru"}, "after": {"eV_against_the_top_on_the_structures_mesh": -0.18, "parting_Si1–H2_Å": 3.22, "bonded": "Si to 3 Ru; H to 3 Ru"}}, "at_the_top": {"bonds_to_the_slab_Å": {"Si1–Ru(s)": [2.36, 2.37, 2.37], "H2–Ru(s)": [1.65]}, "own_bonds_Å": {"Si1–Cl3": 2.05}, "bader_charge_e": 0.28, "bader_charges_e": {"Si1": 1.17, "H2": -0.17, "Cl3": -0.72}, "work_function_eV": {"clean": 5.3, "with_it": 5.32}, "d_band_centre_of_the_bonded_atoms_when_clean_eV": -1.46, "largest_move_of_a_slab_atom_Å": 0.11, "wavenumbers_cm-1": "270i 56 70 180 211 224 264 597 1822", "structure_Å": "Si1 0.00 0.00 1.79; H2 -1.89 1.10 1.65; Cl3 -0.04 0.03 3.84; Ru(s) -0.01 -1.60 0.04; Ru(s) -1.42 0.82 0.09; Ru(s) 1.38 0.81 0.04"}}, "run_times": ["a search for a fragment's poses with the learned potential PET-MAD (67 atoms): 133 s on 16 vCPUs (AMD EPYC).", "a search for a step's saddles with the learned potential PET-MAD (67 atoms): 436 s on 16 vCPUs (Intel Xeon).", "rev-vdW-DF2 search for a saddle and its ends in our DFT code, with the learned potential PET-MAD choosing the steps, 2 runs (67 atoms): 94 to 304 s each on 16 vCPUs (AMD EPYC).", "rev-vdW-DF2 relaxation of a slab in our DFT code (64 atoms): 29 s on 16 vCPUs (AMD EPYC).", "rev-vdW-DF2 single point on a slab in our DFT code, with a search for lower electronic states, 3 runs (64 to 67 atoms): 16 to 317 s each on 16 vCPUs (AMD EPYC, Intel Xeon).", "r²SCAN+rVV10 single point on a slab in our DFT code, with a search for lower electronic states, 2 runs (64 to 67 atoms): 130 to 285 s each on 16 vCPUs (AMD EPYC, Intel Xeon).", "optB88-vdW single point on a slab in our DFT code, with a search for lower electronic states, 2 runs (64 to 67 atoms): 32 to 56 s each on 16 vCPUs (AMD EPYC).", "RPBE single point on a slab in our DFT code, with a search for lower electronic states, 2 runs (64 to 67 atoms): 24 to 39 s each on 16 vCPUs (AMD EPYC).", "searches for saddles and their ends with a learned potential, and not DFT (67 atoms): 12 s on one shared H100.", "rev-vdW-DF2 force constants of an adsorbate by finite differences in our DFT code (67 atoms): 229 s on 16 vCPUs (AMD EPYC)."]}